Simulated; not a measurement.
{"material": "amorphous SiO₂/largely crystalline HfO₂ with an oxide layer of 75% Mg and 25% Y", "family": "dipole layers between amorphous silica and largely crystalline hafnia", "design": {"dopant": "Mg", "codopant": "Y", "share": 25}, "added_cations_1e14_per_cm2": {"Mg": 5.44, "Y": 1.81}, "method": "Learned potentials made this structure. NEP89 quenched the two films, and PET-MAD relaxed them, and then, with every mass set to 25 u, melted the middle of the stack at 5000 K, held it at 3200 K for 4.5 ps, cooled it to 1400 K in 9 ps and then to 100 K, and relaxed it. r²SCAN at 500 eV (PAW, Γ point, dipole correction) then relaxed it for up to 12 steps, towards 0.12 eV/Å. Atoms tagged 0 stayed where the potentials put them, and those tagged 2 moved as one body. The undoped stacks' and crystalline oxides' values were calculated beforehand in the DFT code, with the same PAW files. A threshold shift is the vacuum step of a blank, which is the same stack with a layer of HfO₂, less this stack's.", "check_against_measurements": "This method missed its check: for six elements, differences between mean shifts were 0.32 V off, where 0.25 was allowed and predicting no change gives 0.44. That supports a large change's direction, and not its size. The other quantities are unchecked. Measured with Y alone, in other stacks: −0.14 V for 0.1 nm of its oxide, and −0.22 V for 0.7 nm (Zheng et al., IEEE Transactions on Electron Devices, 2022).", "limits": "There is no silicon channel, gate metal or fixed charge, and the layer was put at the interface by hand. The potentials have no explicit long-range electrostatics. PET-MAD's energies favour large dipoles more than r²SCAN's do, so it probably exaggerates differences between layers. The slab's free faces can set its gap. The melt's height is fixed by an assumed volume for each oxide, which the added thickness mostly repeats.", "note": "This is one small glass. Its step scatters from glass to glass by 0.6 to 1.2 V, depending on the layer, so only the mean of many is a prediction. A state's shares are as the DFT code divides it among the atoms, and another division would give other shares.", "zero_of_the_shifts": "The blank only adds HfO₂ to HfO₂, which should shift nothing, yet its vacuum step lies 0.26 ± 0.05 V from that of the stack with no layer, for an unknown cause. So the zero of these shifts is unsure by about that much, and those from the blank were mostly more negative than the measured ones.", "threshold_shift_of_all_cells_V": {"mean": -0.3, "standard_error": 0.068, "cells": 128, "mean_from_the_stack_with_no_layer": -0.035}, "r2SCAN": {"vacuum_step_hafnia_less_silica_eV": -1.119, "slab_gap_eV": 3.811, "highest_filled_state_shares": {"Si": 0.04, "O": 0.95, "Hf": 0.0, "Y": 0.0, "Mg": 0.01}, "lowest_empty_state_shares": {"Si": 0.0, "O": 0.39, "Hf": 0.61, "Y": 0.0, "Mg": 0.0}, "threshold_shift_V": -0.508, "largest_force_left_eV_per_angstrom": 0.252, "dopants": {"Mg": {"effective_coordination_number": 4.02, "oxygen_bond_angstrom": 2.022, "share_of_its_oxygens_on_Si": 0.65, "share_of_its_oxygens_on_Hf": 0.52}, "Y": {"effective_coordination_number": 5.91, "oxygen_bond_angstrom": 2.308, "share_of_its_oxygens_on_Si": 0.54, "share_of_its_oxygens_on_Hf": 0.54}}, "Si_O_Si_bridges": 41, "oxygens_on_one_Si": 15, "O_O_bonds": 0}, "structure_from_the_learned_potentials": {"cell_angstrom": [10.5, 10.5, 28.0], "elements": "Si Si O O Si O O Si O Si Si Si O O O O Si Si O O O O Si O O O O O Si O Si O O O O O Si O Si O Si O O O O O O O O O Si O Si Si Si Si O Si O O O O O Si Si O O O O O O Si O O O O O O Hf O O O O O Hf O O Hf O Hf O O Hf O O O Hf Hf O Hf Hf O O Hf O O O O Hf Hf O Hf Hf Hf O O O O Hf O O O O O O O Hf O Hf Hf O O Hf O O O O Hf Hf Hf O Hf O O Y O O O O Mg Y O O O Mg Mg Mg O Mg Mg O", "tags": "10011110111001011101001010100101101010011100011111101000111000010011101011221221211222222111112112122221121222212121111222111111212221212121112211111111111111111", "positions_angstrom": [[4.759, 0.428, 13.857], [10.06, 7.42, 6.254], [2.42, 7.739, 7.393], [3.848, 8.11, 9.667], [8.947, 8.24, 12.943], [0.648, 3.454, 9.37], [6.603, 4.126, 10.52], [6.4, 3.985, 6.801], [5.91, 9.792, 10.59], [2.482, 1.022, 12.191], [8.625, 1.571, 12.026], [7.18, 6.887, 5.948], [9.618, 8.591, 7.306], [6.205, 10.306, 13.351], [2.889, 2.609, 8.317], [0.931, 9.522, 10.022], [10.281, 3.895, 10.645], [7.585, 4.964, 9.5], [6.654, 5.325, 5.858], [0.654, 4.742, 11.667], [2.307, 5.9, 5.597], [6.117, 7.909, 5.218], [5.168, 4.603, 11.087], [0.992, 3.598, 6.791], [4.099, 4.05, 9.997], [8.722, 7.001, 5.389], [8.993, 8.868, 14.465], [6.251, 1.048, 8.365], [8.091, 9.01, 7.671], [5.172, 4.218, 12.645], [3.432, 8.661, 8.243], [2.211, 1.141, 10.569], [2.178, 7.645, 11.578], [0.709, 1.144, 8.238], [9.083, 4.766, 10.027], [4.889, 4.062, 7.37], [2.522, 6.324, 15.674], [2.571, 5.163, 8.072], [4.986, 8.916, 5.843], [3.383, 6.24, 13.142], [1.681, 0.269, 9.265], [10.337, 8.265, 12.082], [0.806, 8.001, 5.35], [0.138, 6.085, 7.015], [6.625, 2.439, 6.22], [3.998, 9.975, 14.869], [7.592, 1.233, 10.776], [6.01, 4.448, 15.192], [1.774, 10.032, 12.569], [7.159, 6.466, 9.617], [3.748, 7.165, 11.867], [2.778, 10.134, 8.236], [1.182, 8.942, 11.504], [1.266, 2.675, 8.126], [3.678, 4.028, 8.437], [6.469, 0.862, 6.74], [4.813, 6.232, 10.996], [6.134, 9.236, 12.138], [7.955, 2.15, 13.412], [7.447, 4.266, 8.0], [7.717, 10.283, 6.684], [4.834, 8.659, 7.449], [3.55, 8.438, 5.156], [6.903, 0.273, 9.693], [1.484, 5.181, 6.846], [7.299, 7.582, 7.434], [4.08, 0.735, 12.407], [7.9, 9.592, 9.15], [9.081, 6.657, 13.397], [5.354, 0.035, 5.815], [7.568, 8.482, 12.123], [2.321, 7.546, 5.778], [7.575, 2.733, 17.046], [8.401, 0.282, 16.433], [3.45, 4.379, 22.793], [5.895, 7.874, 22.84], [7.69, 0.874, 19.064], [6.215, 6.122, 21.028], [7.332, 0.874, 21.308], [10.221, 2.386, 15.48], [3.494, 6.118, 20.832], [4.094, 6.727, 15.683], [0.618, 10.476, 15.311], [8.748, 9.621, 20.832], [7.332, 4.373, 21.314], [8.702, 7.874, 22.789], [3.449, 0.874, 22.784], [2.083, 7.871, 21.31], [5.89, 0.869, 22.833], [9.341, 0.66, 14.709], [2.156, 0.868, 19.113], [5.068, 1.811, 14.704], [8.378, 9.588, 18.274], [10.457, 2.244, 18.074], [8.696, 0.876, 22.785], [9.349, 0.262, 12.659], [8.651, 6.928, 15.407], [9.996, 6.121, 22.417], [9.511, 7.512, 17.297], [2.083, 4.373, 21.314], [4.748, 9.619, 22.412], [6.214, 2.624, 21.026], [0.968, 9.622, 21.03], [5.756, 7.414, 16.782], [5.048, 5.648, 17.931], [5.894, 4.369, 22.844], [9.94, 5.33, 15.428], [8.742, 2.627, 20.832], [4.746, 6.12, 22.42], [2.08, 0.874, 21.313], [3.493, 2.63, 20.834], [8.679, 6.149, 18.683], [7.335, 7.871, 21.314], [3.361, 2.478, 18.562], [0.964, 6.121, 21.023], [10.341, 9.838, 18.196], [4.473, 7.998, 18.306], [7.43, 6.111, 17.06], [8.695, 2.715, 18.702], [8.7, 4.379, 22.79], [3.496, 9.619, 20.828], [0.963, 2.622, 21.023], [2.259, 2.42, 16.77], [2.105, 7.886, 19.257], [2.6, 4.318, 19.123], [1.606, 7.453, 14.936], [3.426, 9.624, 18.714], [7.68, 7.877, 19.223], [9.995, 9.621, 22.419], [3.334, 6.226, 18.747], [0.645, 7.869, 22.84], [0.639, 0.874, 22.842], [4.745, 2.622, 22.419], [2.134, 4.764, 15.181], [0.643, 4.37, 22.84], [9.874, 4.628, 18.115], [3.452, 7.872, 22.782], [0.908, 0.716, 17.172], [9.994, 2.622, 22.417], [0.406, 3.918, 16.459], [6.607, 9.191, 17.135], [6.303, 4.284, 17.088], [6.219, 9.62, 21.02], [8.742, 6.124, 20.832], [0.88, 6.036, 13.211], [4.925, 2.922, 17.462], [7.491, 4.42, 19.158], [2.253, 9.558, 17.083], [9.703, 2.574, 11.392], [2.187, 9.359, 14.933], [6.15, 0.946, 16.821], [4.635, 0.642, 18.381], [6.657, 7.16, 14.943], [4.818, 8.316, 12.368], [5.151, 5.864, 14.088], [0.879, 8.124, 17.643], [6.312, 3.124, 13.783], [2.117, 2.114, 13.279], [3.024, 2.839, 14.833], [5.718, 7.612, 9.603], [1.96, 6.317, 17.223]]}, "structure_after_r2SCAN": {"cell_angstrom": [10.5, 10.5, 28.0], "elements": "Si Si O O Si O O Si O Si Si Si O O O O Si Si O O O O Si O O O O O Si O Si O O O O O Si O Si O Si O O O O O O O O O Si O Si Si Si Si O Si O O O O O Si Si O O O O O O Si O O O O O O Hf O O O O O Hf O O Hf O Hf O O Hf O O O Hf Hf O Hf Hf O O Hf O O O O Hf Hf O Hf Hf Hf O O O O Hf O O O O O O O Hf O Hf Hf O O Hf O O O O Hf Hf Hf O Hf O O Y O O O O Mg Y O O O Mg Mg Mg O Mg Mg O", "tags": "10011110111001011101001010100101101010011100011111101000111000010011101011221221211222222111112112122221121222212121111222111111212221212121112211111111111111111", "positions_angstrom": [[4.558, 0.389, 13.818], [10.06, 7.42, 6.254], [2.42, 7.739, 7.393], [3.834, 7.982, 9.663], [8.673, 8.336, 12.769], [0.677, 3.424, 9.397], [6.536, 4.124, 10.437], [6.4, 3.985, 6.801], [5.7, 9.793, 10.494], [2.334, 0.999, 12.133], [8.458, 1.434, 11.894], [7.18, 6.887, 5.948], [9.618, 8.591, 7.306], [5.983, 10.206, 13.314], [2.889, 2.609, 8.317], [0.708, 9.618, 9.879], [10.25, 3.639, 10.69], [7.626, 4.908, 9.51], [6.654, 5.325, 5.858], [0.53, 4.41, 11.819], [2.307, 5.9, 5.597], [6.117, 7.909, 5.218], [5.137, 4.651, 11.019], [0.992, 3.598, 6.791], [4.014, 4.107, 9.994], [8.722, 7.001, 5.389], [8.55, 8.865, 14.326], [6.251, 1.048, 8.365], [8.091, 9.01, 7.671], [5.06, 4.222, 12.543], [3.432, 8.661, 8.243], [2.175, 1.119, 10.509], [1.924, 7.735, 11.234], [0.709, 1.144, 8.238], [9.048, 4.507, 10.102], [4.889, 4.062, 7.37], [2.014, 6.351, 15.413], [2.571, 5.163, 8.072], [4.986, 8.916, 5.843], [3.098, 6.197, 12.565], [1.64, 0.274, 9.224], [10.099, 8.289, 11.899], [0.806, 8.001, 5.35], [0.138, 6.085, 7.015], [6.625, 2.439, 6.22], [3.671, 10.0, 14.795], [7.381, 1.26, 10.694], [5.497, 4.483, 15.036], [1.541, 10.038, 12.457], [7.411, 6.454, 9.614], [3.585, 7.246, 11.376], [2.778, 10.134, 8.236], [0.932, 9.012, 11.345], [1.266, 2.675, 8.126], [3.678, 4.028, 8.437], [6.469, 0.862, 6.74], [4.953, 6.294, 10.879], [5.856, 9.205, 12.056], [7.802, 2.09, 13.246], [7.447, 4.266, 8.0], [7.717, 10.283, 6.684], [4.834, 8.659, 7.449], [3.55, 8.438, 5.156], [6.767, 0.224, 9.668], [1.484, 5.181, 6.846], [7.299, 7.582, 7.434], [3.92, 0.708, 12.356], [7.778, 9.525, 9.161], [8.847, 6.735, 13.209], [5.354, 0.035, 5.815], [7.266, 8.414, 11.92], [2.321, 7.546, 5.778], [7.05, 2.78, 16.824], [7.9, 0.282, 16.286], [2.813, 4.421, 22.537], [5.259, 7.915, 22.584], [7.09, 0.914, 18.824], [5.578, 6.163, 20.772], [6.695, 0.916, 21.052], [9.767, 2.258, 15.394], [2.858, 6.16, 20.576], [3.592, 6.715, 15.35], [0.128, 10.431, 15.066], [8.112, 9.663, 20.575], [6.696, 4.414, 21.058], [8.066, 7.916, 22.533], [2.812, 0.916, 22.527], [1.447, 7.912, 21.054], [5.254, 0.911, 22.577], [8.818, 0.558, 14.564], [1.553, 0.904, 18.866], [4.987, 1.736, 14.63], [7.844, 9.609, 18.092], [9.916, 2.29, 17.898], [8.06, 0.918, 22.529], [8.94, 0.0, 12.492], [8.157, 6.889, 15.156], [9.36, 6.163, 22.161], [8.972, 7.523, 17.062], [1.447, 4.415, 21.058], [4.112, 9.661, 22.156], [5.577, 2.666, 20.77], [0.332, 9.664, 20.774], [5.222, 7.458, 16.5], [4.461, 5.713, 17.683], [5.257, 4.41, 22.588], [9.201, 5.172, 15.343], [8.106, 2.669, 20.576], [4.109, 6.162, 22.164], [1.444, 0.915, 21.056], [2.857, 2.671, 20.578], [8.102, 6.188, 18.43], [6.698, 7.913, 21.058], [2.784, 2.507, 18.352], [0.328, 6.163, 20.767], [9.8, 9.87, 17.97], [3.852, 8.05, 17.96], [6.857, 6.154, 16.836], [8.147, 2.774, 18.477], [8.064, 4.421, 22.534], [2.86, 9.661, 20.572], [0.327, 2.664, 20.767], [1.733, 2.45, 16.562], [1.513, 7.935, 19.007], [1.991, 4.371, 18.853], [1.202, 7.47, 14.561], [2.845, 9.667, 18.466], [7.091, 7.898, 18.987], [9.359, 9.663, 22.163], [2.751, 6.276, 18.489], [0.009, 7.911, 22.584], [0.003, 0.915, 22.585], [4.109, 2.664, 22.163], [1.617, 4.805, 14.959], [0.007, 4.411, 22.584], [9.319, 4.639, 17.986], [2.816, 7.914, 22.526], [0.333, 0.777, 16.915], [9.358, 2.664, 22.161], [-0.171, 3.912, 16.296], [6.07, 9.214, 16.928], [5.737, 4.317, 16.92], [5.583, 9.662, 20.764], [8.106, 6.166, 20.575], [0.732, 6.231, 12.692], [4.35, 2.955, 17.252], [6.89, 4.462, 18.914], [1.709, 9.616, 16.82], [9.705, 2.212, 11.258], [1.798, 9.419, 14.731], [5.647, 0.973, 16.752], [4.051, 0.702, 18.259], [6.187, 7.17, 14.667], [4.498, 8.361, 12.219], [4.729, 5.881, 13.798], [0.318, 8.199, 17.384], [6.139, 3.13, 13.741], [1.916, 2.071, 13.2], [2.533, 2.983, 14.747], [5.942, 7.582, 9.634], [1.417, 6.425, 16.935]]}, "run_times": ["melt and quench of 2 cells with the learned potential PET-MAD, 64 runs (161 atoms): 2,203 to 5,291 s each on 4 vCPUs (AMD EPYC, Intel Xeon).", "r²SCAN relaxation, 128 runs (161 atoms): 107 to 1,640 s each on 16 vCPUs (AMD EPYC, Intel Xeon).", "HSE06 single point, 4 runs (161 atoms): 355 to 599 s each on 16 vCPUs (AMD EPYC)."]}